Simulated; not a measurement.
{"formula": "ScAg2Ga", "space_group": "F-43m", "property": "plasma frequency and Fermi velocity", "method": {"name": "r²SCAN", "program": "The DFT code and BoltzTraP2 26.3.1", "known_error": "In our tests on 28 metals, its plasma frequencies missed the measured ones by 13% in the median and were mostly too high, most of all in the magnets Fe and FeSn, at 1.7 and 2.6 times the measured."}, "notes": ["BoltzTraP2 interpolated the bands from 104 irreducible k-points. The sums over the Fermi surface are at 300 K, without spin–orbit coupling. The plasma frequency is Drude's, unscreened. All electrons are taken to have one mean free path λ, which isn't calculated. Correlations that make electrons heavier are left out."], "values": {"plasma_frequency_eV": 4.85, "rms_fermi_velocity_1e5_m_per_s": 6.03, "resistivity_times_mean_free_path_1e-16_ohm_m2": 13.6}, "structure": {"cell": {"a": 6.566}, "sites": [["Sc", "4a", 0, 0, 0], ["Ag", "4b", 0.5, 0.5, 0.5], ["Ag", "4c", 0.25, 0.25, 0.25], ["Ga", "4d", 0.75, 0.75, 0.75]], "relaxed_in": "r²SCAN", "starting_structure": "a calculated one from the Open Quantum Materials Database"}, "ground_state": {"method": "r²SCAN", "program": "dft", "energy_above_hull_meV_per_atom": 75, "magnetic_order": "none"}, "notes_on_the_results": {"notes": ["On their own k-mesh, these sums have 0.44 states per eV and atom at the Fermi level.", "The remaining notes are on the crystal's structure and ground state.", "Another structure of this formula, one built by analogy with a form of ScAg₂Al, in space group Fm-3m, lies 6 meV per atom below the crystal."]}, "run_times": {"this_property": ["r²SCAN single point with band energies, 3 runs (4 atoms, 9×9×9 k-mesh): from 6 s (bands at 45 k-points) to 15 s (bands at 320 k-points) on 4 vCPUs (AMD EPYC), summing to 29 s.", "BoltzTraP2, band interpolation and Boltzmann transport, 2 runs (4 atoms, 4 bands): 9 s (104 irreducible k-points) and 10 s (45 irreducible k-points) on 4 vCPUs (AMD EPYC).", "Together these used 3.2 vCPU-minutes."]}}